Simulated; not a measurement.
{"series": "SiH2OCH(CH2N(CH3)2)(CH3)* → dmap* + SiH2* (dmap is 1-dimethylamino-2-propoxide, C5H12NO), on the clean faces of conductors", "what_changes": "the face", "about": "These values are gathered from the members' own records, and the series may have further members that aren't given here. A pair of members is compared in the methods that have both. The methods disagree on it if two put it in opposite orders, each by more than any stated margin, and it's otherwise too close to tell if one is within that margin. Signs are counted likewise. A percentage is null where the mean size is within the margin. Agreement between methods doesn't show that they're right.", "quantities": [{"quantity": "the reaction's energy, in eV", "methods_and_checks": ["Plane-wave PAW DFT. rev-vdW-DF2 made the structures and vibrations, from starts that learned potentials proposed, and r²SCAN+rVV10, optB88-vdW and RPBE are single points on those structures. optB88-vdW is close kin to rev-vdW-DF2, so their agreement shows little, and RPBE has no dispersion, so it binds large fragments too weakly. A star marks what is adsorbed. Each fragment is alone in its cell on a clean face, where a film that grows is crowded and rough. Energies are electronic, with no zero-point energy unless they say so. Against 9 binding energies of H, O and small molecules on Ru, Rh and Ir, derived from measurements, the mean absolute error was 0.33 eV (29% of the mean size) in rev-vdW-DF2, 0.49 (43%) in r²SCAN+rVV10, 0.33 (29%) in optB88-vdW and 0.29 (25%) in RPBE. In rev-vdW-DF2, all of them were too strong. RPBE's error is mostly that of NH₃ and two alkanes, which it binds too weakly or not at all. In rev-vdW-DF2, 7 differences between them of over 0.2 eV (0.61 on average) were 25% off, and 100% had the right sign. So rev-vdW-DF2 missed our pass mark (0.2 eV and 25%, with differences under 50% off and 85% right in sign). Trends between faces are barely tested. No measured case had a halogen, a precursor or a large ligand, or was on Mo or a compound."], "members": [{"member": "Cu(111)", "rev-vdW-DF2": 0.68, "r²SCAN+rVV10": 0.44, "optB88-vdW": 0.76, "RPBE": 0.9}, {"member": "Ni(111)", "rev-vdW-DF2": 0.14, "r²SCAN+rVV10": -0.08, "optB88-vdW": 0.12, "RPBE": 0.4}, {"member": "NiSi(010)", "rev-vdW-DF2": -0.68, "r²SCAN+rVV10": -0.85, "optB88-vdW": -0.74, "RPBE": -0.84}, {"member": "NiSi(111)", "rev-vdW-DF2": -0.47, "r²SCAN+rVV10": -0.52, "optB88-vdW": -0.52, "RPBE": -0.74}, {"member": "NiSi₂(111)", "rev-vdW-DF2": -0.02, "r²SCAN+rVV10": -0.09, "optB88-vdW": 0.05, "RPBE": -0.1}, {"member": "δ-Ni₂Si(100)", "rev-vdW-DF2": 0.43, "r²SCAN+rVV10": 0.36, "optB88-vdW": 0.53, "RPBE": 0.53}], "agreement": {"margin": 0.05, "all methods but RPBE": {"on_each_member's_sign": {"agree": 4, "disagree": 1, "too_close_to_tell": 1}, "on_each_pair's_order": {"agree": 14, "disagree": 0, "too_close_to_tell": 1}}, "all methods": {"on_each_member's_sign": {"agree": 4, "disagree": 1, "too_close_to_tell": 1}, "on_each_pair's_order": {"agree": 14, "disagree": 0, "too_close_to_tell": 1}}, "r²SCAN+rVV10 against rev-vdW-DF2": {"on_each_member's_sign": {"agree": 4, "disagree": 1, "too_close_to_tell": 1}, "on_each_pair's_order": {"agree": 14, "disagree": 0, "too_close_to_tell": 1}, "mean_difference": -0.137, "mean_absolute_difference_as_percent_of_the_mean_size": 33.9, "mean_absolute_difference_in_changes_between_members_as_percent_of_their_mean_size": 15.5}, "optB88-vdW against rev-vdW-DF2": {"on_each_member's_sign": {"agree": 5, "disagree": 0, "too_close_to_tell": 1}, "on_each_pair's_order": {"agree": 15, "disagree": 0}, "mean_difference": 0.02, "mean_absolute_difference_as_percent_of_the_mean_size": 15.7, "mean_absolute_difference_in_changes_between_members_as_percent_of_their_mean_size": 13.3}, "RPBE against rev-vdW-DF2": {"on_each_member's_sign": {"agree": 5, "disagree": 0, "too_close_to_tell": 1}, "on_each_pair's_order": {"agree": 15, "disagree": 0}, "mean_difference": 0.0117, "mean_absolute_difference_as_percent_of_the_mean_size": 45.0, "mean_absolute_difference_in_changes_between_members_as_percent_of_their_mean_size": 41.1}}}, {"quantity": "the barrier, as the rise from the reactants to the highest of them, the top and the products, in eV", "methods_and_checks": ["Plane-wave PAW DFT. rev-vdW-DF2 made the structures and vibrations, from starts that learned potentials proposed, and r²SCAN+rVV10, optB88-vdW and RPBE are single points on those structures. optB88-vdW is close kin to rev-vdW-DF2, so their agreement shows little, and RPBE has no dispersion, so it binds large fragments too weakly. A star marks what is adsorbed. Each fragment is alone in its cell on a clean face, where a film that grows is crowded and rough. Energies are electronic, with no zero-point energy unless they say so. Against 15 barriers of small molecules on Ru, Rh, Ir and NiAl, derived from measurements (three are those of functionals that match molecular beams, one of them RPBE), the mean absolute error was 0.41 eV (46% of the mean size) in rev-vdW-DF2, 0.50 (55%) in r²SCAN+rVV10, 0.35 (39%) in optB88-vdW and 0.16 (18%) in RPBE. On average rev-vdW-DF2 put the 7 from the gas 0.56 eV (77%) too low, the 5 splittings on the surface 0.29 eV (31%) too low and the 3 recombinations 0.28 eV (22%) too high. In rev-vdW-DF2, 29 differences between them of over 0.2 eV (0.87 on average) were 58% off, and 86% had the right sign. So rev-vdW-DF2 missed our pass mark (0.2 eV and 25%, with differences under 50% off and 85% right in sign). RPBE met it. Trends between faces are barely tested. No measured case had a halogen, a precursor or a large ligand, or was on Mo or a silicide."], "members": [{"member": "Cu(111)", "rev-vdW-DF2": 1.1, "r²SCAN+rVV10": 1.01, "optB88-vdW": 1.16, "RPBE": 1.37}, {"member": "Ni(111)", "rev-vdW-DF2": 0.86, "r²SCAN+rVV10": 0.79, "optB88-vdW": 0.81, "RPBE": 1.07}, {"member": "NiSi(010)", "rev-vdW-DF2": 0.04, "r²SCAN+rVV10": 0.06, "optB88-vdW": 0.04, "RPBE": 0.0}, {"member": "NiSi(111)", "rev-vdW-DF2": 0.13, "r²SCAN+rVV10": 0.14, "optB88-vdW": 0.13, "RPBE": 0.07}, {"member": "NiSi₂(111)", "rev-vdW-DF2": 0.81, "r²SCAN+rVV10": 0.89, "optB88-vdW": 0.85, "RPBE": 0.4}, {"member": "δ-Ni₂Si(100)", "rev-vdW-DF2": 1.12, "r²SCAN+rVV10": 1.15, "optB88-vdW": 1.2, "RPBE": 1.27}], "agreement": {"margin": 0.05, "all methods but RPBE": {"on_each_member's_sign": {"agree": 5, "disagree": 0, "too_close_to_tell": 1}, "on_each_pair's_order": {"agree": 13, "disagree": 0, "too_close_to_tell": 2}}, "all methods": {"on_each_member's_sign": {"agree": 5, "disagree": 0, "too_close_to_tell": 1}, "on_each_pair's_order": {"agree": 13, "disagree": 2}}, "r²SCAN+rVV10 against rev-vdW-DF2": {"on_each_member's_sign": {"agree": 5, "disagree": 0, "too_close_to_tell": 1}, "on_each_pair's_order": {"agree": 13, "disagree": 0, "too_close_to_tell": 2}, "mean_difference": -0.00333, "mean_absolute_difference_as_percent_of_the_mean_size": 7.4, "mean_absolute_difference_in_changes_between_members_as_percent_of_their_mean_size": 13.9}, "optB88-vdW against rev-vdW-DF2": {"on_each_member's_sign": {"agree": 5, "disagree": 0, "too_close_to_tell": 1}, "on_each_pair's_order": {"agree": 13, "disagree": 0, "too_close_to_tell": 2}, "mean_difference": 0.0217, "mean_absolute_difference_as_percent_of_the_mean_size": 5.7, "mean_absolute_difference_in_changes_between_members_as_percent_of_their_mean_size": 10.4}, "RPBE against rev-vdW-DF2": {"on_each_member's_sign": {"agree": 5, "disagree": 0, "too_close_to_tell": 1}, "on_each_pair's_order": {"agree": 13, "disagree": 0, "too_close_to_tell": 2}, "mean_difference": 0.02, "mean_absolute_difference_as_percent_of_the_mean_size": 28.1, "mean_absolute_difference_in_changes_between_members_as_percent_of_their_mean_size": 52.6}}}]}